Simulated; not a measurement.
{"formula": "CuO", "space_group": "P4_2/mmc", "property": "magnetic ordering temperature, exchange couplings and magnons", "method": {"name": "r²SCAN linear response, with a classical Monte Carlo", "program": "The DFT code and UppASD 6.0.2"}, "notes": ["These values belong to the calculated collinear order, which may well not be the real one, and another order would have others.", "The spins are turned slightly, with all the electrons free to relax, and the energy is mapped on E = −Σ J e·e over pairs of unit vectors, so a positive J favours parallel spins.", "The model leaves out anisotropy, which can hold a collinear order against a small gain.", "The Curie–Weiss temperature is much rougher than an ordering temperature, and can have the wrong sign where couplings compete.", "A coupling's neighbours are the number of such pairs that an atom of its first site has, on average.", "With the same couplings, quantum spins S would have mean-field and Curie–Weiss temperatures (S + 1)/S times as large as these classical ones.", "The remaining notes are on the crystal's structure and ground state.", "r²SCAN binds monovalent Cu in oxides too weakly against divalent Cu and the metal, by about 0.1 eV for each Cu atom in our test against measurement. So it makes Cu₂O unstable against CuO and Cu, though the real one is stable.", "r²SCAN can choose the wrong magnetic order, or give one to a crystal that really has none."], "caution": "Some of these results are doubtful; see the notes after them.", "structure": {"cell": {"a": 2.894, "c": 5.141}, "sites": [["Cu", "2c", 0, 0.5, 0], ["O", "2e", 0, 0, 0.25]], "relaxed_in": "r²SCAN", "starting_structure": "a calculated one from the Alexandria database"}, "values": {"neel_temperature_K": null, "mean_field_temperature_K": null, "curie_weiss_temperature_K": -233, "model_keeps_the_order": false, "magnon_bandwidth_meV": null, "mean_spins_with_what_they_induce_μB": {"Cu": 0.85}, "chief_couplings": [{"pair": "Cu–Cu", "distance_Å": 2.89, "neighbours": 2, "spins": "opposed", "J_meV": -4.89}, {"pair": "Cu–Cu", "distance_Å": 2.89, "neighbours": 2, "spins": "opposed", "J_meV": -1.61}, {"pair": "Cu–Cu", "distance_Å": 3.29, "neighbours": 4, "spins": "opposed", "J_meV": -5.7}, {"pair": "Cu–Cu", "distance_Å": 3.29, "neighbours": 4, "spins": "parallel", "J_meV": -3.94}, {"pair": "Cu–Cu", "distance_Å": 4.09, "neighbours": 4, "spins": "parallel", "J_meV": -0.44}, {"pair": "Cu–Cu", "distance_Å": 5.14, "neighbours": 2, "spins": "opposed", "J_meV": -3.97}, {"pair": "Cu–Cu", "distance_Å": 5.25, "neighbours": 8, "spins": "opposed", "J_meV": 1.25}, {"pair": "Cu–Cu", "distance_Å": 5.25, "neighbours": 8, "spins": "parallel", "J_meV": 0.3}, {"pair": "Cu–Cu", "distance_Å": 5.79, "neighbours": 2, "spins": "parallel", "J_meV": -5.97}, {"pair": "Cu–Cu", "distance_Å": 5.79, "neighbours": 2, "spins": "parallel", "J_meV": -0.87}, {"pair": "Cu–Cu", "distance_Å": 5.9, "neighbours": 4, "spins": "parallel", "J_meV": -0.74}, {"pair": "Cu–Cu", "distance_Å": 5.9, "neighbours": 4, "spins": "parallel", "J_meV": 0.11}]}, "ground_state": {"method": "r²SCAN", "program": "dft", "energy_above_hull_meV_per_atom": 9, "magnetic_order": "antiferromagnetic"}, "notes_on_the_results": {"notes": ["In this calculation it is an insulator, with a gap of 0.51 eV. That is judged on a k-mesh, between whose points so narrow a gap may close.", "All of one atom's couplings add up to: Cu +6.07 meV. In such a sum each counts as positive where it favours this order. The model fades them out between 7 and 14 Å, and each sum is of the faded ones, though the chief couplings are given whole. Pairs that the crystal's symmetry relates have different couplings in this order, which no Heisenberg model on a rigid lattice would give. The couplings are therefore averaged, and then add up to: Cu +4.34 meV. In the model, parallel spins lie 32 meV per spin above this order, with the structure held.", "Cooled in UppASD, the model ends in a spiral or canted state, 15 meV per spin below this order. That gain is 87.4% of the cooled state's energy. In that state the Cu–Cu pairs at 3.29 Å that are parallel in this order have a mean cosine of −0.36, and the Cu–Cu pairs at 5.79 Å that are parallel in this order have a mean cosine of −1.00. That is for the averaged couplings. With those that were calculated, a small turn lowers this order's energy markedly, so a canted state or another order may lie lower.", "In a classical Monte Carlo (UppASD) the cooled state orders at 81 K, against 134 K in mean field. Since that state isn't the collinear order that was calculated, neither of its temperatures is given as a value. Couplings from small turns may not hold so far from the calculated order, so they suggest only that turning some spins would lower it.", "The response is on a k-mesh of 384 points, with a smearing of 0.05 eV.", "On Cu, r²SCAN's magnons are probably too high, as Sr₂CuO₂Cl₂'s are by nearly half.", "The remaining notes are on the crystal's structure and ground state.", "The crystal's relaxation began in space group Cccm with 4 atoms in the primitive cell, and ended within 0.03 Å of the higher symmetry of space group P4_2/mmc.", "The crystal lies 9 meV per atom above another structure of this formula, one from the Materials Project in space group C2/c. That structure was calculated in its measured magnetic order, which our search of orders doesn't reach.", "Without a U, the gap in r²SCAN of a compound with moments on an open d shell can be several times too narrow."]}, "run_times": {"this_property": ["r²SCAN single point (8 atoms, 160 k-points, spin-polarised, light settings): 7 s on 4 vCPUs (AMD EPYC).", "r²SCAN single point with exchange couplings (8 atoms, 384 k-points, spin-polarised): 5.4 min on 16 vCPUs (Intel Xeon).", "UppASD, classical Heisenberg Monte Carlo temperature scan with the model's ground state (4 spins and 1,120 couplings per cell, supercells of some thousands of spins): 5.5 min on 2 vCPUs (AMD EPYC).", "Together these used 98 vCPU-minutes."]}}